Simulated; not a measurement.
{"formula": "Ba3Bi2TeO9", "space_group": "P-3c1", "property": "relaxed structure and ground state", "method": {"name": "r²SCAN+D3", "program": "dft", "in_general": "The crystal is relaxed with density functional theory in a plane-wave PAW code, using r²SCAN+D3, with spin. That is r²SCAN, a meta-GGA functional, with the D3(BJ) correction for dispersion forces. DFT starts from a learned potential's guess (PET-MAD or PET-OMat) where that lies near the starting structure, and from the starting structure too where the guess goes far. A few collinear magnetic orders are tried wherever a moment survives, and the relaxation keeps the starting symmetry unless such an order lowers it. All this is at 0 K, for perfectly ordered crystals, without zero-point energy, spin–orbit coupling or a Hubbard U. D3 adds an attraction between pairs of atoms, whose strength goes by their elements and their numbers of neighbours. It is used with Becke–Johnson damping and without its three-body term. D4 has one, but its pair terms differ too, since they depend on charges and have other fitted numbers. In the binding between layers, chains or molecules, that difference outweighed the triples in about half of 38 crystals that we compared. For some elements the pairs' strength can change abruptly with the number of neighbours, which put steps of up to 75 meV per atom in the energies of their measured crystals as we scaled the cells. Such steps turned up with Cr, Mn, Fe, Co, Ni, Ge, Mo, Tc, Ru, Pd, In, Sn, W, Re, Tl and Pb, though seldom with some of them.", "caveats": ["Spin–orbit coupling, which is left out, may narrow this gap. In our tests on 266 insulators with bismuth, pooled over methods from PBE and r²SCAN to hybrids and G₀W₀, it took 0.45 eV off the gap in the median, and up to 1.7."]}, "values": {"volume_Å3_per_atom": 16.32, "density_g_per_cm3": 7.47, "formation_energy_eV_per_atom": -2.154, "band_gap_eV": 2.58, "least_direct_gap_eV": 2.72, "magnetic_order": "none"}, "structure": {"cell": {"a": 6.195, "c": 14.731}, "sites": [["Ba", "2a", 0, 0, 0.25], ["Ba", "4d", "1/3", "2/3", 0.0819], ["Bi", "4d", "1/3", "2/3", 0.3331], ["Te", "2b", 0, 0, 0], ["O", "6f", 0.446, 0, 0.25], ["O", "12g", 0.0752, 0.2856, 0.9244]], "relaxed_in": "r²SCAN+D3", "starting_structure": "a measured one from the Crystallography Open Database", "before_relaxation": {"space_group": "P-3c1", "cell": {"a": 6.183, "c": 14.864}, "sites": [["Ba", "2a", 0, 0, 0.25], ["Ba", "4d", "1/3", "2/3", 0.081], ["Bi", "4d", "1/3", "2/3", 0.3314], ["Te", "2b", 0, 0, 0], ["O", "6f", 0.4543, 0, 0.25], ["O", "12g", 0.0866, 0.2882, 0.926]]}}, "measured": ["Measured at an unlisted temperature: a = 6.183 Å and c = 14.864 Å (Park and Woodward, International Journal of Inorganic Materials 2, 153, 2000; COD 1521722). The relaxed volume is 0.5% smaller. In the measured cell, the relaxed fractional coordinates put every atom within 0.07 Å of its measured place."], "notes_on_the_results": {"notes": ["Relaxed Ba₃Bi₂TeO₉: space group P-3c1, 30 atoms in the primitive cell, 16.32 Å³ per atom, 7.47 g/cm³", "Neighbours: Ba1 has 12 O (3 at 2.76, 6 at 3.02 and 3 at 3.43 Å) [distorted BaO₁₂ cuboctahedron]. Ba2 has 9 O (3 at 2.69, 3 at 3.07 and 3 at 3.12 Å) [3 more O at 3.53 Å]. Bi has 6 O (3 at 2.19 and 3 at 2.48 Å). Te has 6 O at 1.94 Å [TeO₆ octahedron]. O1 has 2 Bi at 2.19 Å (162° apart) and 4 Ba (1 at 2.76, 2 at 3.07 and 1 at 3.43 Å). O2 has 1 Te at 1.94 Å, 1 Bi at 2.48 Å and 3 Ba (1 at 2.69, 1 at 3.02 and 1 at 3.12 Å). The shortest Ba–Bi distance is 3.66 Å and Ba–Te 3.68 Å.", "Formation energy: −2.154 eV per atom, from bcc Ba (space group Im-3m), rhombohedral Bi (space group R-3m), trigonal Te (space group P3_121) and O₂ molecules.", "Magnetism: no moments survive from a start with parallel spins.", "Band gap (r²SCAN+D3): 2.58 eV, indirect, from a point near k = (0.01, 0.25, 0.11) to Γ. The least direct gap is 2.72 eV, at Γ. Spin–orbit coupling, which is left out, may narrow this gap. In our tests on 266 insulators with bismuth, pooled over methods from PBE and r²SCAN to hybrids and G₀W₀, it took 0.45 eV off the gap in the median, and up to 1.7. Here k is in the reciprocal axes of the conventional cell."]}, "run_times": {"this_calculation": ["r²SCAN+D3 single point (30 atoms, 36 k-points, spin-polarised): 13 s on 16 vCPUs (Intel Xeon).", "r²SCAN+D3 single point (30 atoms, 72 k-points): 21 s on 4 vCPUs (Intel Xeon).", "r²SCAN+D3 relaxation (30 atoms, 36 k-points, 6 steps): 11 s on 16 vCPUs (Intel Xeon).", "r²SCAN+D3 single point with band energies, 3 runs (30 atoms, 36 k-points): from 9 s (bands at 34 k-points) to 14 s (bands at 38 k-points) on 16 vCPUs, summing to 36 s.", "s-dftd3, D3 dispersion energies at several volumes (30 atoms): 3 s on 4 vCPUs (AMD EPYC).", "Together these used 18 vCPU-minutes."]}}